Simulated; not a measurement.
{"formula": "PuO2Cl2", "space_group": "Pnma", "property": "effective masses", "method": {"name": "r²SCAN without spin–orbit coupling or phonons, as the bare bands' conductivity masses, averaged over each edge's carriers at 300 K", "program": "The DFT code and BoltzTraP2 26.3.1"}, "notes": ["A carrier's mass is the harmonic mean over directions.", "The distance to the next band is the least at one k-point, among the states within 0.1 eV of the edge.", "A density-of-states mass is that of one band with both spins which would hold as many carriers.", "The moments are held in their order, which a real crystal may have lost at 300 K. Another order, even of nearly the same energy, can halve or double a heavy mass.", "Values are capped at 50 mₑ. A heavier mass is only rough, and the interpolation's noise can make it far too light.", "In reality an actinide's 5f bands are much changed by spin–orbit coupling and by correlation, which are left out, so the figures for any edge that is made of them are only a rough guide.", "Coordinates of k are in the reciprocal axes of the conventional cell.", "The remaining notes are on the crystal's structure and ground state.", "A partly filled 5f shell has several states in r²SCAN, and a calculation can end in one that is up to 0.1 eV per atom above the lowest, with another gap and another ranking of the magnetic orders.", "r²SCAN puts the filled 5f levels of plutonium too high and the empty ones too low, so the real gap may be much wider than r²SCAN's, as it was by 1.5 to 2 eV in our tests of three dioxides.", "r²SCAN can choose the wrong magnetic order, or give one to a crystal that really has none."], "caution": "Some of these results are doubtful; see the notes after them.", "values": {"electron_mass_mₑ": 31, "electron_masses_by_direction_mₑ": {"along b": 13, "along c": "over 50", "along a": "over 50"}, "electron_density_of_states_mass_mₑ": 20, "effective_density_of_conduction_states_at_300_K_per_cm3": 2.2e+21, "conduction_bottom_at": "Γ", "distance_to_the_next_conduction_band_of_its_spin_eV": 0.0, "distance_to_the_conduction_bottom_of_the_other_spin_eV": 0.26, "hole_mass_mₑ": 5.0, "hole_masses_by_direction_mₑ": {"along a": 3.2, "along b": 6.9, "along c": 7.0}, "hole_density_of_states_mass_mₑ": 4.3, "effective_density_of_valence_states_at_300_K_per_cm3": 2.3e+20, "valence_top_at": "near k = (0.4, 0, 0)", "distance_to_the_next_valence_band_of_its_spin_eV": 0.0, "distance_to_the_valence_top_of_the_other_spin_eV": 0.15}, "structure": {"cell": {"a": 5.814, "b": 8.433, "c": 8.815}, "sites": [["Pu", "4c", 0.0507, 0.25, 0.0643], ["Cl", "8d", 0.2007, 0.553, 0.1178], ["O", "4c", 0.2619, 0.25, 0.9291], ["O", "4c", 0.3385, 0.25, 0.2923]], "relaxed_in": "r²SCAN", "starting_structure": "a guess, made by putting other elements into another crystal's structure, and relaxing or resizing it with learned potentials"}, "ground_state": {"method": "r²SCAN", "program": "dft", "energy_above_hull_meV_per_atom": 0, "magnetic_order": "ferromagnetic"}, "notes_on_the_results": {"notes": ["Electrons, whose edge lies at Γ: 12.8 mₑ along b, 98 along c and 130 along a, with a harmonic mean of 31.2. Their density-of-states mass, that of one band with both spins which would hold as many carriers as all their valleys do, is 20.0 mₑ. At the edge's own wavevector, the next band of its spin lies 0.01 eV higher. Among the states within 0.1 eV of the edge, that vertical distance falls to zero. The other spin's edge lies about 0.26 eV higher.", "HSE06 puts the valence top at Γ, so the holes' masses may differ from these.", "The gap of these bands, 1.36 eV, is well under HSE06's, 2.44, so their edges may be other states than the real ones, or have other shapes.", "A check of the slopes at some points suggests that the interpolation makes the holes about 8% too light.", "The remaining notes are on the crystal's structure and ground state.", "The ground state's moments on plutonium are the spins alone, without the orbital moments that spin–orbit coupling brings. The real moments on plutonium, and their order, may be quite different, or they may vanish."], "on_the_method": {"known_error": "We have no test on magnets or on bands as narrow as its electrons' and holes', whose masses depend strongly on the functional, and whose real carriers often hop as small polarons."}}, "run_times": {"this_property": ["r²SCAN single point with band energies, 6 runs (20 atoms, 120 k-points, spin-polarised): from 84 s (bands at 35 k-points) to 4.3 min (bands at 320 k-points) on 16 vCPUs, summing to 13 min.", "BoltzTraP2, band interpolation and Boltzmann transport (20 atoms, 35 bands, 365 irreducible k-points): 10 s on 4 vCPUs (AMD EPYC).", "Together these used 3.5 vCPU-hours."]}}